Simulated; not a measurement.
{"formula": "GaHfSe", "space_group": "P4/nmm", "property": "relaxed structure and formation energy", "method": {"name": "r²SCAN", "program": "dft", "known_error": "On compounds other than oxides and halides in our tests, it missed measured formation enthalpies by 0.06 eV per atom and volumes by 1.6% on average. Its competing phases and elements may have used any of our builds. Put on one zero, their energies agreed within 0.13 meV per atom in nine of ten, but about one magnetic run in fifty ended in another state."}, "notes": ["A learned potential took the relaxation's first steps, and DFT finished it. No distortion of lower symmetry was looked for, except any that an order of spins or orbitals brings, so the crystal may be unstable against one.", "The values with spin–orbit coupling rest on a further run, with no atom moved. All the others leave it out.", "The hull is built from a list of measured and predicted phases of these elements, in the same method. Most of those were relaxed by a learned potential and then loosely by DFT, which in a few left the potential's cell as it was.", "In our tests the cohesive energies of 22 transition metals missed by 0.4 eV per atom on average, and a compound carries its elements' errors in proportion.", "The states at the Fermi level are averaged over about 0.1 eV.", "Our list of phases has no other structure of this formula, so none was compared."], "structure": {"origin_choice": 2, "cell": {"a": 3.654, "c": 8.475}, "sites": [["Ga", "2a", 0.75, 0.25, 0], ["Hf", "2c", 0.25, 0.25, 0.2701], ["Se", "2c", 0.25, 0.25, 0.6183]], "relaxed_in": "r²SCAN", "before_relaxation": {"source": "a calculated one from the Alexandria database", "space_group": "P4/nmm", "origin_choice": 2, "cell": {"a": 3.681, "c": 8.45}, "sites": [["Ga", "2a", 0.75, 0.25, 0], ["Hf", "2c", 0.25, 0.25, 0.2716], ["Se", "2c", 0.25, 0.25, 0.6178]]}}, "values": {"formation_energy_eV_per_atom": -0.962, "energy_above_hull_meV_per_atom": 66, "cohesive_energy_eV_per_atom": 4.87, "band_gap_eV": 0.0, "states_at_fermi_level_per_eV_per_atom": 0.41, "unenhanced_sommerfeld_coefficient_mJ_per_K2_per_mol_of_atoms": 0.98, "density_g_per_cm3": 9.6, "volume_Å3_per_atom": 18.86, "magnetic_order": "none", "formation_energy_with_spin_orbit_eV_per_atom": -0.959, "band_gap_with_spin_orbit_eV": 0.0, "states_at_fermi_level_with_spin_orbit_per_eV_per_atom": 0.41, "dimensions_of_bonding": 3, "is_polar": false, "nearest_neighbours_Å": {"Ga–Ga": 2.58, "Hf–Se": 2.75}, "neighbours": {"Ga": "4 Ga at 2.58 Å and 4 Hf at 2.93 Å", "Hf": "5 Se (4 at 2.75 and 1 at 2.95 Å), 4 Ga at 2.93 Å and 4 Hf at 3.65 Å", "Se": "5 Hf (4 at 2.75 and 1 at 2.95 Å) [SeHf₅ square pyramid]"}, "lowest_mixture_of_other_formulas": [{"formula": "HfGa2", "space_group": "I4_1/amd", "share_of_atoms": 0.5, "formation_energy_eV_per_atom": -0.501, "structure_is_from": "the Materials Project"}, {"formula": "HfSe2", "space_group": "P-3m1", "share_of_atoms": 0.5, "formation_energy_eV_per_atom": -1.554, "structure_is_from": "the Materials Project"}], "energy_above_that_mixture_meV_per_atom": 66}, "notes_on_the_results": {"notes": ["Through its 5 Se, Hf shares edges with 8 Hf, and corners with 4 Hf (Hf–Se–Hf 140°). That count leaves out Ga.", "The formation energy is relative to α-Ga, hcp Hf and trigonal Se.", "No lower state came from starting with parallel spins."]}, "run_times": {"relaxation_and_ground_state": ["The learned potential PET-MAD, first guess at the structure, which DFT may not use (6 atoms): 11 s on 4 vCPUs (Intel Xeon).", "r²SCAN single point, 5 runs (6 atoms): from 8 s (100 k-points, spin-polarised) to 14 s (768 k-points) on 4 vCPUs (AMD EPYC), summing to 55 s.", "r²SCAN relaxation (6 atoms, 294 k-points, 6 steps): 14 s on 4 vCPUs (AMD EPYC).", "r²SCAN single point with band energies (6 atoms, 384 k-points, bands at 198 k-points): 20 s on 4 vCPUs (Intel Xeon).", "r²SCAN single point with density of states (6 atoms, 216 k-points, 1,728-point k-mesh for the density of states): 18 s on 4 vCPUs (Intel Xeon).", "r²SCAN+SOC single point with density of states (6 atoms, 216 k-points, 1,728-point k-mesh for the density of states): 17 s on 16 vCPUs (AMD EPYC).", "Together these used 12 vCPU-minutes."]}}